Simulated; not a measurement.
{"material": "amorphous SiO₂/largely crystalline HfO₂ with an oxide layer of 50% Mg and 50% Zr", "family": "dipole layers between amorphous silica and largely crystalline hafnia", "design": {"dopant": "Zr", "codopant": "Mg", "share": 50}, "added_cations_1e14_per_cm2": {"Mg": 3.63, "Zr": 3.63}, "method": "Learned potentials made this structure. NEP89 quenched the two films, and PET-MAD relaxed them, and then, with every mass set to 25 u, melted the middle of the stack at 5000 K, held it at 3200 K for 4.5 ps, cooled it to 1400 K in 9 ps and then to 100 K, and relaxed it. r²SCAN at 500 eV (PAW, Γ point, dipole correction) then relaxed it for up to 12 steps, towards 0.12 eV/Å. Atoms tagged 0 stayed where the potentials put them, and those tagged 2 moved as one body. The undoped stacks' and crystalline oxides' values were calculated beforehand in the DFT code, with the same PAW files. A threshold shift is the vacuum step of a blank, which is the same stack with a layer of HfO₂, less this stack's.", "check_against_measurements": "This method missed its check: for six elements, differences between mean shifts were 0.32 V off, where 0.25 was allowed and predicting no change gives 0.44. That supports a large change's direction, and not its size. The other quantities are unchecked. No measured shift was compared for Zr.", "limits": "There is no silicon channel, gate metal or fixed charge, and the layer was put at the interface by hand. The potentials have no explicit long-range electrostatics. PET-MAD's energies favour large dipoles more than r²SCAN's do, so it probably exaggerates differences between layers. The slab's free faces can set its gap. The melt's height is fixed by an assumed volume for each oxide, which the added thickness mostly repeats.", "note": "This is one small glass. Its step scatters from glass to glass by 0.6 to 1.2 V, depending on the layer, so only the mean of many is a prediction. A state's shares are as the DFT code divides it among the atoms, and another division would give other shares.", "zero_of_the_shifts": "The blank only adds HfO₂ to HfO₂, which should shift nothing, yet its vacuum step lies 0.26 ± 0.05 V from that of the stack with no layer, for an unknown cause. So the zero of these shifts is unsure by about that much, and those from the blank were mostly more negative than the measured ones. This layer's mean shift is negative from the blank and positive from the stack with no layer, so the calculation doesn't show which way it moves a threshold.", "threshold_shift_of_all_cells_V": {"mean": -0.186, "standard_error": 0.068, "cells": 127, "mean_from_the_stack_with_no_layer": 0.075}, "r2SCAN": {"vacuum_step_hafnia_less_silica_eV": -1.054, "slab_gap_eV": 4.36, "highest_filled_state_shares": {"Si": 0.0, "O": 0.95, "Hf": 0.04, "Mg": 0.0, "Zr": 0.0}, "lowest_empty_state_shares": {"Si": 0.02, "O": 0.39, "Hf": 0.04, "Mg": 0.04, "Zr": 0.51}, "threshold_shift_V": -0.364, "largest_force_left_eV_per_angstrom": 0.12, "dopants": {"Mg": {"effective_coordination_number": 3.86, "oxygen_bond_angstrom": 2.011, "share_of_its_oxygens_on_Si": 0.69, "share_of_its_oxygens_on_Hf": 0.31}, "Zr": {"effective_coordination_number": 4.91, "oxygen_bond_angstrom": 2.062, "share_of_its_oxygens_on_Si": 0.41, "share_of_its_oxygens_on_Hf": 0.47}}, "Si_O_Si_bridges": 42, "oxygens_on_one_Si": 13, "O_O_bonds": 0}, "structure_from_the_learned_potentials": {"cell_angstrom": [10.5, 10.5, 29.0], "elements": "Si O O Si Si Si Si O O Si Si O Si O O O O O O Si O O Si O O O O Si O Si O Si O O O O O O Si O O O Si O Si O Si Si O Si O Si Si O O Si O O O O O O O Si O Si O O O O O O O O O Hf Hf Hf O O O Hf O Hf O Hf O Hf Hf Hf O O O Hf O O Hf Hf O O Hf Hf O O O Hf O O Hf O O Hf O O O O O Hf Hf O O Hf O O Hf O O Hf Hf O O O O O O O O O O O Hf O O O Mg O O Mg O O O Zr O O O O Zr O Mg O Zr Zr Mg O", "tags": "00011000001101010111011001100101111101110100111110001101111001001010101012121222221222212211211211212121112211121121212211221222211121121121112211111111111111111111", "positions_angstrom": [[0.76, 0.581, 6.047], [4.452, 4.374, 8.213], [8.65, 3.185, 6.936], [5.942, 3.737, 14.975], [9.283, 4.562, 10.732], [4.683, 7.5, 6.747], [5.706, 1.906, 6.14], [0.191, 9.733, 6.754], [2.17, 0.05, 5.395], [8.631, 1.666, 6.347], [7.022, 6.426, 10.864], [4.655, 8.012, 10.586], [9.533, 9.768, 7.896], [1.82, 4.444, 13.528], [4.379, 6.017, 6.134], [0.186, 4.629, 11.508], [1.183, 1.844, 6.972], [10.131, 8.311, 11.272], [8.589, 6.006, 11.176], [10.071, 0.254, 13.327], [5.341, 3.475, 5.875], [5.638, 10.057, 9.473], [6.654, 3.758, 11.881], [3.704, 10.429, 7.65], [3.813, 7.754, 8.102], [5.474, 9.939, 12.169], [1.664, 6.846, 12.26], [9.352, 4.511, 7.54], [2.787, 3.875, 6.236], [3.507, 3.016, 16.473], [4.206, 8.718, 5.756], [0.872, 5.432, 12.763], [10.118, 9.984, 9.365], [6.347, 4.966, 15.948], [8.2, 3.502, 11.379], [7.737, 9.55, 10.645], [7.197, 1.58, 5.597], [8.043, 7.824, 14.789], [3.266, 4.338, 9.356], [6.43, 4.091, 13.455], [8.646, 0.603, 7.59], [3.598, 3.712, 10.814], [1.56, 3.396, 7.184], [2.054, 3.38, 8.729], [3.46, 7.453, 9.627], [4.607, 3.283, 17.682], [1.304, 8.199, 11.372], [4.177, 2.264, 11.19], [2.005, 8.132, 9.93], [7.62, 7.162, 7.895], [9.89, 1.242, 5.354], [4.726, 0.668, 8.68], [6.038, 9.121, 10.831], [0.762, 1.174, 13.819], [8.622, 8.436, 7.892], [9.325, 9.706, 10.738], [6.979, 6.835, 9.322], [3.918, 1.389, 9.869], [5.768, 2.448, 11.538], [9.582, 4.357, 9.136], [0.354, 4.46, 6.905], [6.783, 7.701, 11.801], [4.675, 0.869, 5.42], [4.265, 4.461, 6.589], [9.772, 0.382, 11.739], [3.661, 10.243, 6.025], [3.045, 5.88, 9.743], [8.454, 5.859, 7.311], [2.128, 3.786, 16.844], [5.608, 1.663, 7.757], [6.141, 5.092, 11.098], [6.298, 7.531, 7.008], [5.063, 10.46, 17.901], [6.594, 1.566, 23.644], [7.588, 8.682, 19.764], [5.156, 1.565, 22.118], [7.825, 1.665, 16.94], [10.411, 5.061, 22.114], [6.268, 10.314, 21.831], [9.039, 5.059, 23.582], [3.742, 6.821, 21.638], [10.406, 1.565, 22.115], [1.926, 7.122, 18.891], [5.153, 8.566, 22.124], [3.74, 10.318, 21.636], [7.741, 10.314, 23.216], [9.0, 3.305, 21.63], [3.737, 6.638, 19.476], [7.744, 6.813, 23.216], [7.744, 3.31, 23.214], [0.425, 10.495, 18.458], [5.039, 4.914, 19.968], [3.782, 8.57, 23.596], [1.106, 5.315, 18.01], [7.682, 5.196, 19.666], [8.994, 6.815, 21.631], [3.772, 10.411, 19.424], [9.139, 10.278, 19.526], [1.342, 8.566, 23.643], [2.447, 1.66, 19.092], [2.491, 6.815, 23.22], [9.047, 3.585, 19.534], [6.277, 3.313, 21.823], [10.222, 8.493, 19.953], [10.221, 9.116, 13.739], [3.711, 3.191, 19.562], [1.027, 3.313, 21.823], [6.6, 5.061, 23.644], [0.985, 1.76, 17.564], [4.624, 8.546, 19.867], [2.804, 1.509, 16.338], [2.493, 3.313, 23.217], [9.705, 1.342, 16.572], [8.606, 0.433, 14.081], [1.02, 6.815, 21.83], [2.691, 9.442, 17.859], [1.018, 10.316, 21.83], [8.7, 6.953, 19.421], [2.489, 10.316, 23.22], [9.034, 8.565, 23.586], [7.188, 6.906, 17.83], [6.708, 9.149, 17.966], [3.784, 1.566, 23.592], [3.749, 3.312, 21.634], [6.234, 5.055, 18.177], [6.269, 6.816, 21.832], [1.347, 5.062, 23.643], [10.405, 8.566, 22.116], [5.16, 5.062, 22.119], [10.055, 6.692, 17.917], [1.584, 6.509, 16.282], [3.0, 8.754, 14.587], [8.99, 10.316, 21.629], [7.601, 3.343, 18.019], [2.506, 4.79, 19.402], [6.594, 8.564, 23.646], [0.004, 3.484, 18.078], [4.634, 6.219, 17.828], [1.342, 1.568, 23.644], [4.875, 1.543, 20.053], [0.739, 8.505, 18.036], [6.713, 2.347, 15.326], [3.788, 5.064, 23.588], [9.034, 1.56, 23.589], [2.037, 2.573, 13.621], [8.882, 9.05, 17.63], [2.005, 9.426, 12.128], [8.924, 7.503, 12.985], [4.689, 0.264, 14.643], [0.486, 8.935, 16.067], [7.532, 0.589, 18.62], [3.678, 10.088, 13.025], [3.396, 1.619, 12.466], [9.794, 1.686, 19.993], [10.334, 6.263, 13.737], [10.243, 5.159, 19.976], [8.986, 9.384, 15.566], [4.31, 3.413, 15.086], [6.613, 0.557, 14.32], [7.198, 10.326, 16.152], [3.995, 9.696, 16.254], [1.268, 7.621, 14.766], [6.655, 6.923, 15.847], [5.454, 8.392, 16.394]]}, "structure_after_r2SCAN": {"cell_angstrom": [10.5, 10.5, 29.0], "elements": "Si O O Si Si Si Si O O Si Si O Si O O O O O O Si O O Si O O O O Si O Si O Si O O O O O O Si O O O Si O Si O Si Si O Si O Si Si O O Si O O O O O O O Si O Si O O O O O O O O O Hf Hf Hf O O O Hf O Hf O Hf O Hf Hf Hf O O O Hf O O Hf Hf O O Hf Hf O O O Hf O O Hf O O Hf O O O O O Hf Hf O O Hf O O Hf O O Hf Hf O O O O O O O O O O O Hf O O O Mg O O Mg O O O Zr O O O O Zr O Mg O Zr Zr Mg O", "tags": "00011000001101010111011001100101111101110100111110001101111001001010101012121222221222212211211211212121112211121121212211221222211121121121112211111111111111111111", "positions_angstrom": [[0.76, 0.581, 6.047], [4.452, 4.374, 8.213], [8.65, 3.185, 6.936], [5.963, 3.792, 14.982], [9.284, 4.584, 10.73], [4.683, 7.5, 6.747], [5.706, 1.906, 6.14], [0.191, 9.733, 6.754], [2.17, 0.05, 5.395], [8.631, 1.666, 6.347], [7.022, 6.44, 10.861], [4.638, 8.011, 10.569], [9.533, 9.768, 7.896], [1.859, 4.506, 13.484], [4.379, 6.017, 6.134], [0.19, 4.666, 11.495], [1.183, 1.844, 6.972], [10.138, 8.349, 11.289], [8.588, 6.029, 11.162], [10.075, 0.302, 13.327], [5.341, 3.475, 5.875], [5.64, 10.048, 9.45], [6.659, 3.781, 11.882], [3.704, 10.429, 7.65], [3.813, 7.754, 8.102], [5.438, 9.952, 12.134], [1.682, 6.883, 12.231], [9.352, 4.511, 7.54], [2.787, 3.875, 6.236], [3.547, 3.034, 16.485], [4.206, 8.718, 5.756], [0.886, 5.482, 12.736], [10.11, 9.992, 9.365], [6.364, 5.027, 15.948], [8.206, 3.525, 11.387], [7.734, 9.553, 10.652], [7.197, 1.58, 5.597], [8.055, 7.886, 14.803], [3.259, 4.347, 9.35], [6.438, 4.122, 13.454], [8.646, 0.603, 7.59], [3.606, 3.726, 10.803], [1.56, 3.396, 7.184], [2.054, 3.38, 8.729], [3.441, 7.458, 9.621], [4.632, 3.335, 17.697], [1.311, 8.244, 11.369], [4.188, 2.281, 11.184], [1.993, 8.155, 9.917], [7.62, 7.162, 7.895], [9.89, 1.242, 5.354], [4.726, 0.668, 8.68], [6.02, 9.118, 10.82], [0.774, 1.222, 13.802], [8.622, 8.436, 7.892], [9.318, 9.729, 10.743], [6.977, 6.84, 9.317], [3.932, 1.393, 9.872], [5.774, 2.472, 11.535], [9.582, 4.357, 9.136], [0.354, 4.46, 6.905], [6.752, 7.714, 11.786], [4.675, 0.869, 5.42], [4.265, 4.461, 6.589], [9.764, 0.411, 11.738], [3.661, 10.243, 6.025], [3.009, 5.888, 9.724], [8.454, 5.859, 7.311], [2.144, 3.77, 16.846], [5.608, 1.663, 7.757], [6.145, 5.107, 11.092], [6.298, 7.531, 7.008], [5.09, 10.529, 17.926], [6.604, 1.64, 23.662], [7.615, 8.742, 19.776], [5.166, 1.639, 22.137], [7.87, 1.733, 16.944], [10.421, 5.134, 22.132], [6.278, 10.388, 21.85], [9.048, 5.133, 23.601], [3.752, 6.894, 21.657], [10.416, 1.638, 22.134], [1.976, 7.183, 18.853], [5.163, 8.64, 22.142], [3.75, 10.392, 21.654], [7.751, 10.387, 23.234], [9.01, 3.378, 21.649], [3.766, 6.705, 19.486], [7.754, 6.886, 23.235], [7.754, 3.383, 23.232], [0.452, 10.566, 18.486], [5.064, 4.976, 19.98], [3.792, 8.644, 23.614], [1.138, 5.369, 18.0], [7.702, 5.263, 19.684], [9.004, 6.888, 21.65], [3.794, 10.485, 19.441], [9.156, 10.354, 19.539], [1.352, 8.639, 23.662], [2.467, 1.736, 19.12], [2.501, 6.888, 23.239], [9.073, 3.654, 19.551], [6.287, 3.387, 21.841], [10.245, 8.56, 19.971], [10.236, 9.176, 13.756], [3.739, 3.26, 19.581], [1.037, 3.386, 21.842], [6.609, 5.134, 23.662], [1.023, 1.831, 17.587], [4.645, 8.618, 19.888], [2.884, 1.505, 16.378], [2.503, 3.386, 23.236], [9.745, 1.406, 16.586], [8.62, 0.491, 14.094], [1.03, 6.888, 21.848], [2.71, 9.529, 17.884], [1.028, 10.389, 21.848], [8.73, 7.012, 19.437], [2.499, 10.39, 23.238], [9.044, 8.638, 23.605], [7.226, 6.965, 17.834], [6.728, 9.209, 17.988], [3.794, 1.639, 23.611], [3.759, 3.385, 21.653], [6.269, 5.115, 18.192], [6.279, 6.889, 21.851], [1.357, 5.136, 23.662], [10.415, 8.639, 22.134], [5.17, 5.136, 22.138], [10.097, 6.756, 17.937], [1.637, 6.459, 16.228], [3.009, 8.824, 14.625], [9.0, 10.389, 21.648], [7.637, 3.398, 18.037], [2.535, 4.857, 19.387], [6.604, 8.638, 23.665], [0.03, 3.551, 18.097], [4.678, 6.294, 17.848], [1.352, 1.642, 23.663], [4.891, 1.615, 20.069], [0.761, 8.584, 18.074], [6.747, 2.415, 15.347], [3.798, 5.137, 23.607], [9.044, 1.633, 23.607], [2.016, 2.632, 13.545], [8.909, 9.128, 17.648], [2.018, 9.462, 12.127], [8.953, 7.564, 13.014], [4.726, 0.315, 14.637], [0.49, 8.895, 16.091], [7.565, 0.654, 18.619], [3.682, 10.132, 13.043], [3.399, 1.656, 12.46], [9.818, 1.757, 20.007], [10.354, 6.312, 13.714], [10.256, 5.229, 20.0], [9.01, 9.433, 15.582], [4.34, 3.457, 15.1], [6.643, 0.63, 14.359], [7.234, 10.398, 16.166], [4.013, 9.796, 16.275], [1.312, 7.633, 14.775], [6.653, 6.994, 15.863], [5.473, 8.477, 16.41]]}, "run_times": ["melt and quench of 2 cells with the learned potential PET-MAD, 64 runs (164 atoms): 2,145 to 4,724 s each on 4 vCPUs (AMD EPYC, Intel Xeon).", "r²SCAN relaxation, 127 runs (164 atoms): 98 to 1,416 s each on 16 vCPUs (AMD EPYC, Intel Xeon).", "HSE06 single point, 4 runs (164 atoms): 370 to 740 s each on 16 vCPUs (AMD EPYC, Intel Xeon)."]}